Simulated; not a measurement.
{"formula": "CsZnP3O9", "space_group": "R3", "property": "refractive index and optical absorption", "method": {"name": "r²SCAN by independent particles, moved to HSE06's gap, without excitons, local fields, phonons or spin–orbit coupling", "program": "dft", "known_error": "In our tests on 54 crystals with direct gaps over 1.2 eV, it missed the refractive index measured below the gap by 3% on average, while Abbe numbers were about a quarter too high, and absorption near the edge was often only half the measured."}, "notes": ["The onsets share the error of HSE06's gap. In our tests on 19 crystals other than halides to which it gave over 6 eV, HSE06 missed the measured gap, mostly an edge of absorption, by 0.65 eV on average, and was usually too narrow.", "The remaining notes are on the crystal's structure and ground state.", "The gap in r²SCAN is typically 20 to 30% too narrow, by our tests."], "structure": {"cell": {"a": 10.334, "c": 7.422}, "sites": [["Cs", "3a", 0, 0, 0], ["Zn", "3a", 0, 0, 0.4988], ["P", "9b", 0.0948, 0.3364, 0.3418], ["O", "9b", 0.0019, 0.3156, 0.8561], ["O", "9b", 0.0883, 0.1897, 0.3381], ["O", "9b", 0.1906, 0.0986, 0.6587]], "relaxed_in": "r²SCAN", "starting_structure": "a guess, made by putting other elements into another crystal's structure, and relaxing or resizing it with learned potentials"}, "values": {"refractive_index_at_long_wavelengths": 1.54, "electronic_permittivity": 2.36, "refractive_index_at_589_nm": 1.55, "refractive_index_at_589_nm_by_polarisation": {"across c": 1.55, "along c": 1.54}, "birefringence_at_long_wavelengths": 0.015, "birefringence_at_589_nm": 0.015, "abbe_number": 77, "onset_of_direct_absorption_at_1_per_μm_eV": 7.56, "onset_above_band_gap_eV": 0.54, "onset_of_direct_absorption_at_10_per_μm_eV": 8.74, "direct_absorption_at_589_nm_per_μm": 0, "efficiency_of_an_ideal_solar_cell_0.5_μm_thick_by_direct_absorption_percent": 0.0}, "ground_state": {"method": "r²SCAN", "program": "dft", "energy_above_hull_meV_per_atom": 0, "magnetic_order": "none"}, "notes_on_the_results": {"notes": ["Every transition is moved up by 1.13 eV, which makes the least direct gap 7.03 eV, as in HSE06. That is also its band gap, to within 0.02 eV.", "The transition across r²SCAN's least direct gap, at Γ, is weak: its Kane energy 2|p|²/m is 0.29 eV, as a mean over polarisations (0.00 across c and 0.85 along c). That is summed over the 3 transitions within about 0.03 eV of the lowest. The first transition at that point whose mean Kane energy is 1 eV or more lies 1.63 eV higher.", "Direct absorption that is under 1 per μm, but can still matter in a thick piece, begins at the least direct gap of 7.03 eV.", "Some polarisation reaches 1 per μm at 7.47 eV, and at 7.57 eV all of them do, a spread of 0.10 eV. By axis, it is first reached at 7.57 eV across c and 7.47 eV along c.", "Up to 14 eV, the mean ε₂, smoothed by 0.1 eV, has peaks of 2.4 at 10.7 eV, 2.8 at 11.6 eV and 2.2 at 13.3 eV."]}, "run_times": {"this_property": ["HSE06 single point with band energies (14 atoms, 3×3×3 k-mesh, bands at 3 k-points): 21 s on 16 vCPUs (Intel Xeon).", "r²SCAN single point with independent-particle optics (14 atoms, 100 k-points, 96 bands, k·p interpolation between the k-points): 44 s on 4 vCPUs (AMD EPYC).", "r²SCAN single point with independent-particle optics (14 atoms, 100 k-points, 1 k-point for the optics, 32 empty bands): 36 s on 4 vCPUs (Intel Xeon).", "Together these used 11 vCPU-minutes."]}}